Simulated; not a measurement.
{"formula": "Li3BiI6", "space_group": "C2", "property": "refractive index and optical absorption", "method": {"name": "r²SCAN+rVV10 by independent particles, moved to HSE06's gap, without excitons, local fields, phonons or spin–orbit coupling", "program": "dft", "known_error": "In our tests on 54 crystals with direct gaps over 1.2 eV, it missed the refractive index measured below the gap by 3% on average, while Abbe numbers were about a quarter too high, and absorption near the edge was often only half the measured."}, "notes": ["If p, d or f levels of Bi and I form a band edge, spin–orbit coupling mixes them, which can shrink the spread between polarisations.", "The onsets share the error of HSE06's gap. In our tests on 56 compounds of Tl, Pb or Bi, HSE06 without spin–orbit coupling missed the measured gap by 0.5 eV on average, and was usually too wide.", "Coordinates of k are in the reciprocal axes of the conventional cell.", "The remaining notes are on the crystal's structure and ground state.", "Without spin–orbit coupling, the gap in r²SCAN+rVV10 of a compound of Pb, Bi or Po can be far wider than the real one, as it is in PbTe and Bi₂Te₃.", "With spin–orbit coupling a gap in r²SCAN+rVV10 is usually too narrow, so it needn't be nearer the real one than the gap without."], "caution": "Some of these results are doubtful; see the notes after them.", "values": {"refractive_index_at_long_wavelengths": 2.32, "electronic_permittivity": 5.4, "refractive_index_at_589_nm": 2.5, "refractive_index_at_589_nm_by_polarisation": {"at 7° from c": 2.47, "nearly perpendicular to the bc plane": 2.5, "along b": 2.53}, "birefringence_at_long_wavelengths": 0.045, "birefringence_at_589_nm": 0.063, "abbe_number": 9.2, "onset_of_direct_absorption_at_1_per_μm_eV": 3.44, "onset_above_band_gap_eV": 0.15, "onset_of_direct_absorption_at_10_per_μm_eV": 3.58, "direct_absorption_at_589_nm_per_μm": 0, "efficiency_of_an_ideal_solar_cell_0.5_μm_thick_by_direct_absorption_percent": 1.4}, "structure": {"cell": {"a": 7.403, "b": 12.886, "c": 7.391, "beta": 109.22}, "sites": [["Li", "2a", 0, 0, 0], ["Li", "2a", 0, 0.3424, 0], ["Li", "2b", 0, 0.5187, 0.5], ["Bi", "2a", 0, 0.6691, 0], ["I", "4c", 0.2462, 0.5001, 0.2569], ["I", "4c", 0.2394, 0.1666, 0.2495], ["I", "4c", 0.2461, 0.3425, 0.7556]], "relaxed_in": "r²SCAN+rVV10", "starting_structure": "a calculated one, made by putting other elements into a structure from the Materials Project or the Crystallography Open Database and relaxing it with the learned potential PET-OMat"}, "ground_state": {"method": "r²SCAN+rVV10", "program": "dft", "energy_above_hull_meV_per_atom": 8, "magnetic_order": "none"}, "notes_on_the_results": {"notes": ["Every transition is moved up by 0.38 eV, which makes the least direct gap 3.44 eV, as in HSE06. The band gap in HSE06 is 3.29 eV, and without phonons nothing is absorbed between the two.", "The transition across r²SCAN+rVV10's least direct gap, at a point near k = (0.22, 0, 0.26), is allowed: its Kane energy 2|p|²/m is 1.54 eV, as a mean over polarisations.", "Some polarisation reaches 1 per μm at 3.44 eV, and at 3.59 eV all of them do, a spread of 0.14 eV. The first polarisation lies at 41° from a and the last at 26° from c, 85° apart.", "Up to 10 eV, the mean ε₂, smoothed by 0.1 eV, has peaks of 13 at 4.1 eV and 8.4 at 7.5 eV.", "Spin–orbit coupling, which is left out, narrows the least direct gap by 0.98 eV, and may move the onsets by as much. The Abbe number would be lower, with the edge so near to blue light. A solar cell's efficiency could be far from this one."]}, "run_times": {"this_property": ["HSE06 single point with band energies (10 atoms, 3×3×3 k-mesh, bands at 11 k-points): 20 s on 16 vCPUs (AMD EPYC).", "r²SCAN+rVV10 single point with independent-particle optics (10 atoms, 60 k-points, 30-point k-mesh for the optics, 121 bands, k·p interpolation between the k-points): 2.1 min on 4 vCPUs (Intel Xeon).", "r²SCAN+rVV10 single point with independent-particle optics (10 atoms, 60 k-points, 1 k-point for the optics, 24 empty bands): 1.7 min on 4 vCPUs (Intel Xeon).", "Together these used 20 vCPU-minutes."]}}